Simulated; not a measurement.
{"formula": "BaVS3", "space_group": "Cmc2_1", "property": "quasiparticle band gap", "method": {"name": "G₀W₀ from r²SCAN, without phonons or spin–orbit coupling, but for the values that name the coupling", "program": "VASP 6.6.1", "known_error": "In our tests on 16 magnetic insulators of 3d metals, G₀W₀ from r²SCAN missed the measured gap, mostly an optical one, by 0.35 eV on average and by 1.1 at worst, and was usually too narrow."}, "notes": ["Whether the gap is direct is judged in the zone of the magnetic cell, which is twice as large as the crystal's primitive cell and folds its bands.", "VASP gives the quasiparticle levels, in the ground state's magnetic order, and our own scripts extrapolate them in k-points and basis and interpolate them between k-points.", "The remaining notes are on the crystal's structure and ground state.", "r²SCAN can choose the wrong magnetic order, or give one to a crystal that really has none."], "caution": "Some of these results are doubtful; see the notes after them.", "structure": {"cell": {"a": 6.791, "b": 11.896, "c": 5.778}, "sites": [["Ba", "4a", 0, 0.1653, 0], ["V", "4a", 0, 0.4595, 0.3005], ["S", "4a", 0, 0.3039, 0.4879], ["S", "8b", 0.2332, 0.4354, 1.0026]], "relaxed_in": "r²SCAN", "starting_structure": "a measured one from the Crystallography Open Database"}, "values": {"band_gap_eV": 1.03, "gap_type": "direct, or nearly so", "least_direct_gap_eV": 1.03, "numerical_error_eV": 0.17, "band_gap_with_spin_orbit_eV": 1.03, "band_gap_in_r²SCAN_eV": 0.72, "quasiparticle_weight_at_valence_top": 0.66, "quasiparticle_weight_at_conduction_bottom": 0.67}, "ground_state": {"method": "r²SCAN", "program": "our DFT code", "energy_above_hull_meV_per_atom": 15, "band_gap_eV": 0.7, "magnetic_order": "antiferromagnetic", "kind_of_order_is_decided_in_this_method": false}, "notes_on_the_results": {"notes": ["Other k-points, in another valley or along a flat band, lie so near an edge in energy that whether the gap is direct is too close to tell.", "By their charge within the atoms' spheres, the states at the top are 65% V d and 13% S p, and those at the bottom 57% V d and 10% S p. In these runs r²SCAN's own gap is 0.72 eV. The electrons' permittivity ε∞, in the RPA on r²SCAN's orbitals, is 7.8 on the finest mesh, and 7.4 on the one before. The quasiparticles' weights Z are 0.66 at the top and 0.67 at the bottom.", "Convergence: meshes of 2 and 8 k-points, with the screening and the empty bands cut off at 100 eV, put the two edge states 1.07 eV apart. Extrapolating the mesh changes that by 0.00 eV, and extrapolating the basis by −0.03 eV. These steps are numerical, and only their sum is G₀W₀'s gap. The basis's effect was found on a coarse mesh, in the chemical cell with parallel spins, with cutoffs of up to 350 eV, and carried to these states by a fit on their orbitals. The gap's numerical error is about ±0.17 eV, mostly from the basis.", "With spin–orbit coupling and the spins along c, the gap is 1.03 eV. The shifts are those of like states in self-consistent r²SCAN+U, at the edges' k-points and others near them in energy. That run has a U of 4 eV, starts from the collinear filling of the d orbitals, and tries no other.", "The remaining notes are on the crystal's structure and ground state.", "Its volume ends 7% larger than in the measured structure from which it began, which is beyond the usual error.", "The magnetic order is undecided, since the lowest states are too close to rank with confidence.", "The gap depends on the order: in r²SCAN and on the same k-points, another state, with a net moment of 1.0 μB per formula unit, has a gap that is 0.05 eV narrower."]}, "run_times": {"this_property": ["VASP, G₀W₀@r²SCAN quasiparticle energies with their ground state, 2 runs (2 k-points, 100 eV screening cutoff, spin-polarised): 3.0 min (10 atoms, 576 bands) and 17 min (20 atoms, 1,136 bands) on 16 vCPUs (AMD EPYC).", "VASP, G₀W₀@r²SCAN quasiparticle energies with their ground state, 3 runs (spin-polarised): from 31 min (10 atoms, 2 k-points, 2,272 bands, 260 eV screening cutoff) to 72 min (20 atoms, 2×2×2 k-mesh, 1,152 bands, 100 eV screening cutoff) on 32 vCPUs, summing to 2.6 h.", "VASP, r²SCAN+U band energies with and without spin–orbit coupling, including ground states in r²SCAN and r²SCAN+U (20 atoms, 2 k-points, spin-polarised): 13 min on 16 vCPUs (AMD EPYC).", "Together these used 91 vCPU-hours."]}}